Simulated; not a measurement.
{"formula": "BeSiN2", "space_group": "Pna2_1", "property": "point defect", "of": {"defect": "interstitial H"}, "method": {"name": "r²SCAN supercell at one k-point, searched from several starting structures in PBEsol, corrected for its size, and set against HSE06's band edges", "program": "VASP 6.6.1, with our DFT code for the band edges and the permittivity, and pydefect 0.10.1 for the correction", "known_error": "Hydrogen's levels were 0.07 eV from measured ones on average in eight semiconductors, though in wide gaps it came out deep where a shallow state is also seen; formation energies were 0.5 eV off for Schottky and Frenkel pairs, nearly all in halides, and a like calculation of neutral oxygen vacancies was 0.8 eV off."}, "notes": ["Charges from +1 to −1 were calculated, in a supercell of 128 atoms whose images lie 11.0 Å apart. There, at one mean-value k-point, away from Γ, VASP relaxed twelve defect structures with PBEsol, and then, with r²SCAN, the best at each charge that the defect held. A relaxation stops, often at its first step in the second functional, once it is predicted to gain under 4 meV more in the first or 8 meV in the second, and that gain is counted. One that runs out of steps may have up to 50 meV left. The size correction (after Kumagai and Oba) uses a static permittivity of 8.0 to 9.1 by axis.", "Only its likeliest places were calculated, so a lower one may have been missed. Only the nearest neighbours are listed, so longer bonds may be left out. HSE06 often makes so wide a gap too narrow, by a few tenths of an eV or, in the widest, by over 2 eV, so levels may lie further from one edge or both than is given, and one just inside the true gap may be missed. The edges' error also passes into the formation energies of charged states, and of those with a shallow or localised carrier.", "The remaining notes are on the crystal's structure and ground state.", "The gap in r²SCAN is typically 20 to 30% too narrow, by our tests."], "values": {"host_band_gap_eV": 6.5, "stable_charges": [1, -1], "transition_levels": [{"charges": "+1/-1", "above_valence_band_eV": 3.97, "below_conduction_band_eV": 2.53}], "formation_energy_with_fermi_level_at_valence_band_top_eV": {"+1": -0.8, "-1": 7.14}, "formation_energy_with_fermi_level_in_mid_gap_eV": 2.45, "growth_for_these_energies": {"favours_the_defect": "most", "chemical_potentials_from_elements_at_0_K_eV": {"H": -0.71}, "in_equilibrium_with": ["H₂ gas at 1000 K and 1 bar"]}}, "structure": {"cell": {"a": 4.971, "b": 5.741, "c": 4.673}, "sites": [["Be", "4a", 0.083, 0.1253, 0], ["Si", "4a", 0.0851, 0.6251, -0.0003], ["N", "4a", 0.0847, 0.1281, 0.3795], ["N", "4a", 0.0791, 0.6221, 0.374]], "relaxed_in": "r²SCAN", "starting_structure": "a measured one from the Crystallography Open Database"}, "ground_state": {"method": "r²SCAN", "program": "our DFT code", "energy_above_hull_meV_per_atom": 0, "magnetic_order": "none"}, "notes_on_the_results": {"notes": ["Aligned by the mean electrostatic potential, HSE06's valence-band top lies 0.68 eV below r²SCAN's, and its conduction-band bottom 0.02 eV above r²SCAN's, whose gap is 5.80 eV with the supercell's settings. Unless it is said below, a deep level stays put while those edges move, so its depth changes by that edge's shift.", "The level (+1/−1) takes more than one electron at once (negative U), and there the charge 0 lies 1.11 eV higher.", "At a charge of +1, it has 1 N at 1.02 Å, and one Be atom has moved 0.8 Å away from it. At a charge of −1, it has 2 Si at 1.57 to 1.60 Å and 1 Be at 1.72 Å.", "With the Fermi level at the valence-band top, the formation energy is 4.28 eV at a charge of 0. By these runs that charge is never stable.", "H₂ is taken as no richer than at 1000 K and 1 bar, and all else is at 0 K. With the Fermi level less than 0.80 eV above the valence-band top its energy is below zero, so it would form until it had pushed the Fermi level back."]}, "run_times": {"this_property": ["Our DFT code, r²SCAN single point (16 atoms, 72 k-points): 4 s on 4 vCPUs (AMD EPYC).", "Our DFT code, HSE06 single point with band energies (16 atoms, 54 k-points, bands at 3 k-points): 18 s on 16 vCPUs (AMD EPYC).", "Our DFT code, r²SCAN single point with band energies (16 atoms, 180 k-points, bands at 4 k-points): 16 s on 4 vCPUs (AMD EPYC).", "Our DFT code, r²SCAN DFPT Γ-point phonons, permittivity and Born charges with their ground state (16 atoms, 72 k-points, further k-points of its own for the field's response): 11 s on 16 vCPUs (AMD EPYC).", "pydefect, finite-size charge corrections, 12 runs: 2 to 3 s each on 4 vCPUs (Intel Xeon), summing to 25 s.", "Its runs, timed or not, include those on the perfect crystal, and any on an element, but not those behind its hull of competing phases."]}}